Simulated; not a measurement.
{"material": "amorphous Ge₀.₈Mg₀.₂O₁.₈ on GaN", "family": "amorphous insulators on GaN and silicon carbide", "design": {"channel": "GaN", "host": "Ge", "guest": "Mg", "share": 0.2, "nitrogen": 0}, "what": "one periodic stack of amorphous Ge₀.₈Mg₀.₂O₁.₈ and GaN(0001), with two interfaces", "formula": "Ga120Mg9Ge36H18N120O90", "method": "Quenched from the melt with the learned potential PET-MAD, and partly relaxed in r²SCAN with the channel's inner planes held. The barriers use this stack's line-up, HSE06 edges for the channel, and dielectric-dependent PBE0 edges for the vibrating glass. The channel is two mirrored halves, whose backs are capped with hydrogen and face each other across a gap.", "check_against_measurements": {"summary": "Barriers for holes were compared with 18 photoemission values from three groups, mostly of simple oxides on GaN. A change of insulator within one group's values was 0.63 eV off, against 1.03 eV for predicting no change, but among the metal oxides alone it was hardly better than predicting no change. Barriers for electrons failed the same check (1.6 eV off, no better than no change), and oxynitrides, the interface's own dipole and the other properties are unchecked.", "properties": {"barrier for holes": {"bar": "missed, with an error in a change of 0.63 eV, where 0.5 was allowed and predicting no change gives 1.03", "least_change_taken_as_resolved": "0.65 eV"}}, "failed": {"barrier for electrons": "an error in a change of 1.63 eV, against a bar of 0.50 and 1.60 for predicting no change"}}, "known_limit": "Against 12 measured cases on GaN and SiC, ten of this method's conduction edges were within about 0.8 eV, as often high as low. MgO's was about 3 eV too low, and that of an oxide of Al and Ti 1.5 eV too high. So a change in the barrier for electrons between insulators was no better than predicting none.", "caveats": ["By our own rule, a cell is partly crystallised if its cations' strongest Bragg peak is over half a perfect crystal's. Glassy ones have 0.15 to 0.4 of it, and some lie between.", "The hybrid's gaps of these glasses can miss those of real films by about 2 eV either way. Silica's is 9.9 eV against a measured 8.9 (Afanas'ev and Stesmans, 2000), and MgO's barriers on GaN are 2.3 eV for holes and 0.1 for electrons, against a measured 1.2 and 2.8 (Supardan and colleagues, 2019)."], "quench_ps": 13.8, "partly_crystallised": false, "strongest_bragg_peak_of_the_cations": 0.211, "barriers_ev": {"electrons": 0.951, "holes": 1.981}, "r2scan_gap_at_one_k_point_ev": 2.26, "largest_force_left_ev_angstrom": 0.129, "structure_from_learned_potential": {"lattice_angstrom": [[9.567, 5.524, 0.0], [-9.567, 5.524, 0.0], [0.0, 0.0, 47.53]], "sites_fractional": [["Ga", 0.0069, 0.5032, 0.5893], ["Ga", 0.1725, 0.8332, 0.5919], ["Ga", 0.0032, 0.0026, 0.5892], ["Ga", 0.1677, 0.334, 0.5898], ["Ga", 0.3418, 0.6701, 0.5885], ["Ga", 0.3338, 0.1656, 0.5901], ["Ga", 0.5034, 0.4988, 0.5928], ["Ga", 0.6702, 0.8337, 0.5894], ["Ga", 0.5032, 0.0012, 0.589], ["Ga", 0.6732, 0.3329, 0.5901], ["Ga", 0.8378, 0.6707, 0.591], ["Ga", 0.831, 0.162, 0.5896], ["N", 0.1735, 0.6691, 0.576], ["N", 0.3346, 0.9997, 0.5769], ["N", 0.1687, 0.1687, 0.5758], ["N", 0.3374, 0.4997, 0.5777], ["N", 0.5055, 0.8346, 0.5756], ["N", 0.5045, 0.3335, 0.5781], ["N", 0.6673, 0.6648, 0.5775], ["N", 0.8356, 0.998, 0.576], ["N", 0.6691, 0.1666, 0.5756], ["N", 0.8394, 0.5047, 0.5773], ["N", 0.0063, 0.836, 0.5778], ["N", 0.9992, 0.3318, 0.5768], ["Ga", 0.1676, 0.6675, 0.5355], ["Ga", 0.3329, 0.9995, 0.536], ["Ga", 0.1669, 0.1668, 0.5354], ["Ga", 0.3342, 0.4997, 0.5361], ["Ga", 0.5009, 0.8337, 0.5351], ["Ga", 0.5007, 0.3335, 0.5365], ["Ga", 0.6663, 0.6659, 0.5362], ["Ga", 0.8336, 0.9997, 0.5353], ["Ga", 0.6671, 0.1667, 0.5353], ["Ga", 0.8343, 0.5009, 0.536], ["Ga", 0.0012, 0.8335, 0.5363], ["Ga", 0.9998, 0.333, 0.5358], ["N", 0.0, 0.5, 0.5222], ["N", 0.1667, 0.8333, 0.5222], ["N", 0.0, 0.0, 0.5222], ["N", 0.1667, 0.3333, 0.5222], ["N", 0.3333, 0.6667, 0.5222], ["N", 0.3333, 0.1667, 0.5222], ["N", 0.5, 0.5, 0.5222], ["N", 0.6667, 0.8333, 0.5222], ["N", 0.5, 0.0, 0.5222], ["N", 0.6667, 0.3333, 0.5222], ["N", 0.8333, 0.6667, 0.5222], ["N", 0.8333, 0.1667, 0.5222], ["Ga", 0.0, 0.5, 0.481], ["Ga", 0.1667, 0.8333, 0.481], ["Ga", 0.0, 0.0, 0.481], ["Ga", 0.1667, 0.3333, 0.481], ["Ga", 0.3333, 0.6667, 0.481], ["Ga", 0.3333, 0.1667, 0.481], ["Ga", 0.5, 0.5, 0.481], ["Ga", 0.6667, 0.8333, 0.481], ["Ga", 0.5, 0.0, 0.481], ["Ga", 0.6667, 0.3333, 0.481], ["Ga", 0.8333, 0.6667, 0.481], ["Ga", 0.8333, 0.1667, 0.481], ["N", 0.1667, 0.6667, 0.4676], ["N", 0.3333, 1.0, 0.4676], ["N", 0.1667, 0.1667, 0.4676], ["N", 0.3333, 0.5, 0.4676], ["N", 0.5, 0.8333, 0.4676], ["N", 0.5, 0.3333, 0.4676], ["N", 0.6667, 0.6667, 0.4676], ["N", 0.8333, 1.0, 0.4676], ["N", 0.6667, 0.1667, 0.4676], ["N", 0.8333, 0.5, 0.4676], ["N", 0.0, 0.8333, 0.4676], ["N", 1.0, 0.3333, 0.4676], ["Ga", 0.1667, 0.6667, 0.4264], ["Ga", 0.3333, 1.0, 0.4264], ["Ga", 0.1667, 0.1667, 0.4264], ["Ga", 0.3333, 0.5, 0.4264], ["Ga", 0.5, 0.8333, 0.4264], ["Ga", 0.5, 0.3333, 0.4264], ["Ga", 0.6667, 0.6667, 0.4264], ["Ga", 0.8333, 1.0, 0.4264], ["Ga", 0.6667, 0.1667, 0.4264], ["Ga", 0.8333, 0.5, 0.4264], ["Ga", 0.0, 0.8333, 0.4264], ["Ga", 1.0, 0.3333, 0.4264], ["N", 0.0, 0.5, 0.4129], ["N", 0.1667, 0.8333, 0.4129], ["N", 0.0, 0.0, 0.4129], ["N", 0.1667, 0.3333, 0.4129], ["N", 0.3333, 0.6667, 0.4129], ["N", 0.3333, 0.1667, 0.4129], ["N", 0.5, 0.5, 0.4129], ["N", 0.6667, 0.8333, 0.4129], ["N", 0.5, 0.0, 0.4129], ["N", 0.6667, 0.3333, 0.4129], ["N", 0.8333, 0.6667, 0.4129], ["N", 0.8333, 0.1667, 0.4129], ["Ga", 0.0, 0.5, 0.3717], ["Ga", 0.1667, 0.8333, 0.3717], ["Ga", 0.0, 0.0, 0.3717], ["Ga", 0.1667, 0.3333, 0.3717], ["Ga", 0.3333, 0.6667, 0.3717], ["Ga", 0.3333, 0.1667, 0.3717], ["Ga", 0.5, 0.5, 0.3717], ["Ga", 0.6667, 0.8333, 0.3717], ["Ga", 0.5, 0.0, 0.3717], ["Ga", 0.6667, 0.3333, 0.3717], ["Ga", 0.8333, 0.6667, 0.3717], ["Ga", 0.8333, 0.1667, 0.3717], ["N", 0.1667, 0.6667, 0.3583], ["N", 0.3333, 1.0, 0.3583], ["N", 0.1667, 0.1667, 0.3583], ["N", 0.3333, 0.5, 0.3583], ["N", 0.5, 0.8333, 0.3583], ["N", 0.5, 0.3333, 0.3583], ["N", 0.6667, 0.6667, 0.3583], ["N", 0.8333, 1.0, 0.3583], ["N", 0.6667, 0.1667, 0.3583], ["N", 0.8333, 0.5, 0.3583], ["N", 0.0, 0.8333, 0.3583], ["N", 1.0, 0.3333, 0.3583], ["H", 0.3333, 1.0, 0.3368], ["H", 0.1667, 0.1667, 0.3368], ["H", 0.3333, 0.5, 0.3368], ["H", 0.5, 0.8333, 0.3368], ["H", 0.6667, 0.6667, 0.3368], ["H", 0.6667, 0.1667, 0.3368], ["H", 0.8333, 0.5, 0.3368], ["H", 0.0, 0.8333, 0.3368], ["H", 1.0, 0.3333, 0.3368], ["Ga", 0.9963, 0.4988, 0.9994], ["Ga", 0.1704, 0.8416, 0.9985], ["Ga", 0.9982, 0.9987, 0.9999], ["Ga", 0.1638, 0.3331, 0.0003], ["Ga", 0.3316, 0.6652, 0.002], ["Ga", 0.3346, 0.1711, 0.9978], ["Ga", 0.4994, 0.5036, 0.0021], ["Ga", 0.6634, 0.8336, 0.0029], ["Ga", 0.4962, 0.9977, 0.001], ["Ga", 0.666, 0.3311, 0.0007], ["Ga", 0.8399, 0.6679, 0.9987], ["Ga", 0.8287, 0.1667, 0.0008], ["N", 0.1642, 0.6684, 0.0126], ["N", 0.3352, 0.0074, 0.0137], ["N", 0.1646, 0.1649, 0.0127], ["N", 0.3306, 0.4988, 0.015], ["N", 0.4981, 0.833, 0.0151], ["N", 0.5006, 0.3366, 0.0133], ["N", 0.671, 0.6685, 0.0128], ["N", 0.8325, 0.0009, 0.0135], ["N", 0.6643, 0.164, 0.0146], ["N", 0.831, 0.4999, 0.0137], ["N", 0.001, 0.8354, 0.0134], ["N", 0.9967, 0.3318, 0.013], ["Ga", 0.1658, 0.6672, 0.054], ["Ga", 0.3333, 0.0012, 0.0543], ["Ga", 0.167, 0.1662, 0.054], ["Ga", 0.3327, 0.4997, 0.0553], ["Ga", 0.4995, 0.8337, 0.0555], ["Ga", 0.4998, 0.3327, 0.0544], ["Ga", 0.6681, 0.6665, 0.0546], ["Ga", 0.8342, 0.0008, 0.0548], ["Ga", 0.6663, 0.1662, 0.055], ["Ga", 0.8331, 0.5001, 0.0544], ["Ga", 0.0005, 0.8335, 0.0542], ["Ga", 0.9998, 0.3335, 0.0544], ["N", 0.0, 0.5, 0.0681], ["N", 0.1667, 0.8333, 0.0681], ["N", 0.0, 0.0, 0.0681], ["N", 0.1667, 0.3333, 0.0681], ["N", 0.3333, 0.6667, 0.0681], ["N", 0.3333, 0.1667, 0.0681], ["N", 0.5, 0.5, 0.0681], ["N", 0.6667, 0.8333, 0.0681], ["N", 0.5, 0.0, 0.0681], ["N", 0.6667, 0.3333, 0.0681], ["N", 0.8333, 0.6667, 0.0681], ["N", 0.8333, 0.1667, 0.0681], ["Ga", 0.0, 0.5, 0.1093], ["Ga", 0.1667, 0.8333, 0.1093], ["Ga", 0.0, 0.0, 0.1093], ["Ga", 0.1667, 0.3333, 0.1093], ["Ga", 0.3333, 0.6667, 0.1093], ["Ga", 0.3333, 0.1667, 0.1093], ["Ga", 0.5, 0.5, 0.1093], ["Ga", 0.6667, 0.8333, 0.1093], ["Ga", 0.5, 0.0, 0.1093], ["Ga", 0.6667, 0.3333, 0.1093], ["Ga", 0.8333, 0.6667, 0.1093], ["Ga", 0.8333, 0.1667, 0.1093], ["N", 0.1667, 0.6667, 0.1228], ["N", 0.3333, 1.0, 0.1228], ["N", 0.1667, 0.1667, 0.1228], ["N", 0.3333, 0.5, 0.1228], ["N", 0.5, 0.8333, 0.1228], ["N", 0.5, 0.3333, 0.1228], ["N", 0.6667, 0.6667, 0.1228], ["N", 0.8333, 1.0, 0.1228], ["N", 0.6667, 0.1667, 0.1228], ["N", 0.8333, 0.5, 0.1228], ["N", 0.0, 0.8333, 0.1228], ["N", 1.0, 0.3333, 0.1228], ["Ga", 0.1667, 0.6667, 0.1639], ["Ga", 0.3333, 1.0, 0.1639], ["Ga", 0.1667, 0.1667, 0.1639], ["Ga", 0.3333, 0.5, 0.1639], ["Ga", 0.5, 0.8333, 0.1639], ["Ga", 0.5, 0.3333, 0.1639], ["Ga", 0.6667, 0.6667, 0.1639], ["Ga", 0.8333, 1.0, 0.1639], ["Ga", 0.6667, 0.1667, 0.1639], ["Ga", 0.8333, 0.5, 0.1639], ["Ga", 0.0, 0.8333, 0.1639], ["Ga", 1.0, 0.3333, 0.1639], ["N", 0.0, 0.5, 0.1774], ["N", 0.1667, 0.8333, 0.1774], ["N", 0.0, 0.0, 0.1774], ["N", 0.1667, 0.3333, 0.1774], ["N", 0.3333, 0.6667, 0.1774], ["N", 0.3333, 0.1667, 0.1774], ["N", 0.5, 0.5, 0.1774], ["N", 0.6667, 0.8333, 0.1774], ["N", 0.5, 0.0, 0.1774], ["N", 0.6667, 0.3333, 0.1774], ["N", 0.8333, 0.6667, 0.1774], ["N", 0.8333, 0.1667, 0.1774], ["Ga", 0.0, 0.5, 0.2186], ["Ga", 0.1667, 0.8333, 0.2186], ["Ga", 0.0, 0.0, 0.2186], ["Ga", 0.1667, 0.3333, 0.2186], ["Ga", 0.3333, 0.6667, 0.2186], ["Ga", 0.3333, 0.1667, 0.2186], ["Ga", 0.5, 0.5, 0.2186], ["Ga", 0.6667, 0.8333, 0.2186], ["Ga", 0.5, 0.0, 0.2186], ["Ga", 0.6667, 0.3333, 0.2186], ["Ga", 0.8333, 0.6667, 0.2186], ["Ga", 0.8333, 0.1667, 0.2186], ["N", 0.1667, 0.6667, 0.232], ["N", 0.3333, 1.0, 0.232], ["N", 0.1667, 0.1667, 0.232], ["N", 0.3333, 0.5, 0.232], ["N", 0.5, 0.8333, 0.232], ["N", 0.5, 0.3333, 0.232], ["N", 0.6667, 0.6667, 0.232], ["N", 0.8333, 1.0, 0.232], ["N", 0.6667, 0.1667, 0.232], ["N", 0.8333, 0.5, 0.232], ["N", 0.0, 0.8333, 0.232], ["N", 1.0, 0.3333, 0.232], ["H", 0.3333, 1.0, 0.2535], ["H", 0.1667, 0.1667, 0.2535], ["H", 0.3333, 0.5, 0.2535], ["H", 0.5, 0.8333, 0.2535], ["H", 0.6667, 0.6667, 0.2535], ["H", 0.6667, 0.1667, 0.2535], ["H", 0.8333, 0.5, 0.2535], ["H", 0.0, 0.8333, 0.2535], ["H", 1.0, 0.3333, 0.2535], ["O", 0.7305, 0.4903, 0.7639], ["O", 0.4761, 0.5232, 0.9628], ["O", 0.1157, 0.553, 0.8087], ["O", 0.6793, 0.9414, 0.8112], ["O", 0.0372, 0.0553, 0.7788], ["O", 0.2028, 0.1902, 0.6782], ["O", 0.2898, 0.2207, 0.7801], ["Ge", 0.8391, 0.0165, 0.6506], ["Ge", 0.6269, 0.146, 0.9465], ["O", 0.3994, 0.8991, 0.7763], ["Ge", 0.4294, 0.7542, 0.879], ["O", 0.811, 0.1529, 0.8542], ["Ge", 0.9343, 0.5743, 0.9399], ["O", 0.4718, 0.5181, 0.7527], ["O", 0.4921, 0.9802, 0.7236], ["O", 0.4165, 0.4656, 0.6902], ["Ge", 0.422, 0.0285, 0.7521], ["O", 0.0258, 0.0479, 0.7241], ["O", 0.3863, 0.5824, 0.8658], ["Mg", 0.5009, 0.209, 0.841], ["Ge", 0.7471, 0.4268, 0.827], ["Ge", 0.8575, 0.6713, 0.7662], ["Ge", 0.3057, 0.7336, 0.7013], ["Ge", 0.5043, 0.6978, 0.7524], ["O", 0.6726, 0.8581, 0.6287], ["O", 0.9738, 0.536, 0.7252], ["O", 0.911, 0.7501, 0.732], ["Mg", 0.9925, 0.3271, 0.6466], ["O", 0.4968, 0.993, 0.9622], ["O", 0.9625, 0.168, 0.6721], ["O", 0.1566, 0.3152, 0.6289], ["O", 0.5163, 0.3217, 0.7249], ["O", 0.2, 0.7949, 0.716], ["O", 0.6768, 0.8235, 0.7465], ["Ge", 0.6448, 0.0595, 0.702], ["Mg", 0.7403, 0.3288, 0.8955], ["Ge", 0.3287, 0.3585, 0.9486], ["Mg", 0.4522, 0.409, 0.7909], ["Ge", 0.9203, 0.3724, 0.7107], ["O", 0.0569, 0.3926, 0.851], ["O", 0.875, 0.3669, 0.6745], ["O", 0.8205, 0.9967, 0.9114], ["O", 0.0568, 0.3384, 0.7149], ["Ge", 0.5488, 0.5024, 0.6649], ["O", 0.7934, 0.7429, 0.7888], ["Ge", 0.4132, 0.3989, 0.7233], ["Ge", 0.4905, 0.8793, 0.8048], ["O", 0.8529, 0.9192, 0.8554], ["Ge", 0.9896, 0.3715, 0.8167], ["O", 0.9705, 0.4715, 0.9615], ["O", 0.6159, 0.533, 0.8768], ["O", 0.292, 0.3995, 0.812], ["O", 0.0791, 0.6971, 0.9219], ["Ge", 0.9366, 0.9716, 0.8885], ["Mg", 0.8188, 0.911, 0.7153], ["Ge", 0.6996, 0.3092, 0.6614], ["O", 0.8397, 0.1508, 0.6282], ["O", 0.1822, 0.6029, 0.6773], ["O", 0.8908, 0.5963, 0.8323], ["O", 0.8844, 0.7942, 0.9044], ["Mg", 0.0433, 0.8551, 0.9361], ["O", 0.2636, 0.021, 0.7439], ["O", 0.3644, 0.3014, 0.8649], ["O", 0.487, 0.4883, 0.6313], ["Ge", 0.3205, 0.9037, 0.8465], ["O", 0.1119, 0.9983, 0.8916], ["Ge", 0.0788, 0.1965, 0.7017], ["O", 0.6702, 0.9644, 0.6716], ["O", 0.6034, 0.6657, 0.9188], ["O", 0.1685, 0.7996, 0.6302], ["Ge", 0.1693, 0.1716, 0.6423], ["O", 0.6866, 0.3286, 0.8576], ["Ge", 0.018, 0.7009, 0.7123], ["O", 0.0122, 0.2496, 0.7984], ["O", 0.8815, 0.6796, 0.9604], ["Ge", 0.2106, 0.1298, 0.8654], ["Ge", 0.5252, 0.875, 0.6455], ["Ge", 0.9578, 0.2635, 0.8766], ["O", 0.1944, 0.8804, 0.9616], ["O", 0.1766, 0.3432, 0.962], ["O", 0.1594, 0.827, 0.8287], ["O", 0.4121, 0.844, 0.6749], ["O", 0.3799, 0.6739, 0.7262], ["O", 0.9153, 0.3373, 0.9028], ["Ge", 0.8146, 0.9864, 0.9474], ["Ge", 0.1941, 0.6669, 0.6426], ["O", 0.3169, 0.8247, 0.8793], ["Mg", 0.2783, 0.7884, 0.938], ["O", 0.6578, 0.834, 0.9621], ["O", 0.0187, 0.693, 0.7775], ["O", 0.5514, 0.1866, 0.7678], ["O", 0.5803, 0.3792, 0.8142], ["Ge", 0.7296, 0.6321, 0.9048], ["O", 0.0018, 0.0262, 0.6288], ["O", 0.3443, 0.4123, 0.9137], ["O", 0.7831, 0.5103, 0.9159], ["O", 0.3513, 0.2222, 0.9599], ["O", 0.3577, 0.6866, 0.9638], ["O", 0.6685, 0.3024, 0.963], ["O", 0.7284, 0.332, 0.6262], ["O", 0.3014, 0.1521, 0.6278], ["O", 0.1288, 0.1126, 0.8331], ["Ge", 0.6508, 0.3323, 0.7463], ["O", 0.8282, 0.3501, 0.8068], ["O", 0.4607, 0.7071, 0.788], ["O", 0.7551, 0.2822, 0.7277], ["O", 0.5974, 0.1562, 0.6798], ["O", 0.4822, 0.018, 0.8274], ["O", 0.6091, 0.1522, 0.9117], ["O", 0.4207, 0.7425, 0.9164], ["O", 0.7881, 0.1228, 0.9608], ["Ge", 0.4337, 0.4642, 0.8817], ["O", 0.8256, 0.6851, 0.6287], ["Ge", 0.158, 0.2201, 0.8036], ["Ge", 0.7336, 0.9757, 0.8476], ["Ge", 0.4987, 0.6894, 0.944], ["Mg", 0.8193, 0.9244, 0.782], ["O", 0.8795, 0.9068, 0.6741], ["O", 0.5986, 0.876, 0.8705], ["Ge", 0.0478, 0.6703, 0.8124], ["Mg", 0.3029, 0.5718, 0.8214], ["O", 0.0639, 0.5094, 0.6268], ["O", 0.3753, 0.767, 0.832], ["O", 0.6432, 0.4199, 0.6735], ["O", 0.3278, 0.0635, 0.8584], ["O", 0.0468, 0.1706, 0.8831], ["O", 0.9639, 0.7004, 0.6779], ["O", 0.5127, 0.0012, 0.6268], ["O", 0.2375, 0.2708, 0.7298], ["Ge", 0.8415, 0.7381, 0.6627], ["O", 0.7898, 0.0747, 0.7182], ["Ge", 0.1688, 0.1061, 0.752], ["O", 0.6731, 0.6677, 0.6778], ["O", 0.9601, 0.9789, 0.9603], ["O", 0.3645, 0.7025, 0.6284]]}, "structure_after_r2scan": {"lattice_angstrom": [[9.567, 5.524, 0.0], [-9.567, 5.524, 0.0], [0.0, 0.0, 47.53]], "sites_fractional": [["Ga", 0.005, 0.5021, 0.5892], ["Ga", 0.1705, 0.8325, 0.5917], ["Ga", 0.0015, 0.0021, 0.5892], ["Ga", 0.1664, 0.3337, 0.5899], ["Ga", 0.3401, 0.6695, 0.5886], ["Ga", 0.3323, 0.1652, 0.5902], ["Ga", 0.5022, 0.4983, 0.5927], ["Ga", 0.6683, 0.833, 0.5893], ["Ga", 0.5018, 0.0008, 0.589], ["Ga", 0.6714, 0.332, 0.5902], ["Ga", 0.8359, 0.67, 0.5909], ["Ga", 0.8299, 0.1616, 0.5895], ["N", 0.172, 0.6683, 0.576], ["N", 0.3332, 0.9994, 0.577], ["N", 0.1674, 0.1684, 0.5759], ["N", 0.3362, 0.4995, 0.5777], ["N", 0.5039, 0.8341, 0.5756], ["N", 0.5031, 0.333, 0.5782], ["N", 0.6659, 0.6644, 0.5774], ["N", 0.8342, 0.9974, 0.5759], ["N", 0.668, 0.1662, 0.5756], ["N", 0.8377, 0.5039, 0.5774], ["N", 0.0045, 0.8354, 0.5777], ["N", 0.9983, 0.3315, 0.5767], ["Ga", 0.1675, 0.6674, 0.5355], ["Ga", 0.3328, 0.9996, 0.536], ["Ga", 0.1668, 0.1669, 0.5354], ["Ga", 0.334, 0.4998, 0.5362], ["Ga", 0.5007, 0.8337, 0.5351], ["Ga", 0.5005, 0.3335, 0.5365], ["Ga", 0.6661, 0.6659, 0.5362], ["Ga", 0.8334, 0.9997, 0.5353], ["Ga", 0.6669, 0.1667, 0.5353], ["Ga", 0.834, 0.5008, 0.5361], ["Ga", 0.001, 0.8336, 0.5362], ["Ga", 0.9997, 0.3329, 0.5358], ["N", 0.0, 0.5, 0.5222], ["N", 0.1667, 0.8333, 0.5222], ["N", 0.0, 0.0, 0.5222], ["N", 0.1667, 0.3333, 0.5222], ["N", 0.3333, 0.6667, 0.5222], ["N", 0.3333, 0.1667, 0.5222], ["N", 0.5, 0.5, 0.5222], ["N", 0.6667, 0.8333, 0.5222], ["N", 0.5, 0.0, 0.5222], ["N", 0.6667, 0.3333, 0.5222], ["N", 0.8333, 0.6667, 0.5222], ["N", 0.8333, 0.1667, 0.5222], ["Ga", 0.0, 0.5, 0.481], ["Ga", 0.1667, 0.8333, 0.481], ["Ga", 0.0, 0.0, 0.481], ["Ga", 0.1667, 0.3333, 0.481], ["Ga", 0.3333, 0.6667, 0.481], ["Ga", 0.3333, 0.1667, 0.481], ["Ga", 0.5, 0.5, 0.481], ["Ga", 0.6667, 0.8333, 0.481], ["Ga", 0.5, 0.0, 0.481], ["Ga", 0.6667, 0.3333, 0.481], ["Ga", 0.8333, 0.6667, 0.481], ["Ga", 0.8333, 0.1667, 0.481], ["N", 0.1667, 0.6667, 0.4676], ["N", 0.3333, 1.0, 0.4676], ["N", 0.1667, 0.1667, 0.4676], ["N", 0.3333, 0.5, 0.4676], ["N", 0.5, 0.8333, 0.4676], ["N", 0.5, 0.3333, 0.4676], ["N", 0.6667, 0.6667, 0.4676], ["N", 0.8333, 1.0, 0.4676], ["N", 0.6667, 0.1667, 0.4676], ["N", 0.8333, 0.5, 0.4676], ["N", 0.0, 0.8333, 0.4676], ["N", 1.0, 0.3333, 0.4676], ["Ga", 0.1667, 0.6667, 0.4264], ["Ga", 0.3333, 1.0, 0.4264], ["Ga", 0.1667, 0.1667, 0.4264], ["Ga", 0.3333, 0.5, 0.4264], ["Ga", 0.5, 0.8333, 0.4264], ["Ga", 0.5, 0.3333, 0.4264], ["Ga", 0.6667, 0.6667, 0.4264], ["Ga", 0.8333, 1.0, 0.4264], ["Ga", 0.6667, 0.1667, 0.4264], ["Ga", 0.8333, 0.5, 0.4264], ["Ga", 0.0, 0.8333, 0.4264], ["Ga", 1.0, 0.3333, 0.4264], ["N", 0.0, 0.5, 0.4129], ["N", 0.1667, 0.8333, 0.4129], ["N", 0.0, 0.0, 0.4129], ["N", 0.1667, 0.3333, 0.4129], ["N", 0.3333, 0.6667, 0.4129], ["N", 0.3333, 0.1667, 0.4129], ["N", 0.5, 0.5, 0.4129], ["N", 0.6667, 0.8333, 0.4129], ["N", 0.5, 0.0, 0.4129], ["N", 0.6667, 0.3333, 0.4129], ["N", 0.8333, 0.6667, 0.4129], ["N", 0.8333, 0.1667, 0.4129], ["Ga", 0.0, 0.5, 0.3717], ["Ga", 0.1667, 0.8333, 0.3717], ["Ga", 0.0, 0.0, 0.3717], ["Ga", 0.1667, 0.3333, 0.3717], ["Ga", 0.3333, 0.6667, 0.3717], ["Ga", 0.3333, 0.1667, 0.3717], ["Ga", 0.5, 0.5, 0.3717], ["Ga", 0.6667, 0.8333, 0.3717], ["Ga", 0.5, 0.0, 0.3717], ["Ga", 0.6667, 0.3333, 0.3717], ["Ga", 0.8333, 0.6667, 0.3717], ["Ga", 0.8333, 0.1667, 0.3717], ["N", 0.1667, 0.6667, 0.3583], ["N", 0.3333, 1.0, 0.3583], ["N", 0.1667, 0.1667, 0.3583], ["N", 0.3333, 0.5, 0.3583], ["N", 0.5, 0.8333, 0.3583], ["N", 0.5, 0.3333, 0.3583], ["N", 0.6667, 0.6667, 0.3583], ["N", 0.8333, 1.0, 0.3583], ["N", 0.6667, 0.1667, 0.3583], ["N", 0.8333, 0.5, 0.3583], ["N", 0.0, 0.8333, 0.3583], ["N", 1.0, 0.3333, 0.3583], ["H", 0.3333, 1.0, 0.3368], ["H", 0.1667, 0.1667, 0.3368], ["H", 0.3333, 0.5, 0.3368], ["H", 0.5, 0.8333, 0.3368], ["H", 0.6667, 0.6667, 0.3368], ["H", 0.6667, 0.1667, 0.3368], ["H", 0.8333, 0.5, 0.3368], ["H", 0.0, 0.8333, 0.3368], ["H", 1.0, 0.3333, 0.3368], ["Ga", 0.9947, 0.4977, 0.9992], ["Ga", 0.1691, 0.8403, 0.9982], ["Ga", 0.9969, 0.9976, 0.9997], ["Ga", 0.1622, 0.3322, 0.0007], ["Ga", 0.33, 0.6644, 0.0018], ["Ga", 0.333, 0.1701, 0.998], ["Ga", 0.4978, 0.5024, 0.0019], ["Ga", 0.6615, 0.832, 0.0025], ["Ga", 0.4951, 0.9973, 0.001], ["Ga", 0.6646, 0.3303, 0.0005], ["Ga", 0.8382, 0.6664, 0.9985], ["Ga", 0.8277, 0.1655, 0.0008], ["N", 0.1627, 0.6672, 0.0125], ["N", 0.3337, 0.0061, 0.0135], ["N", 0.1631, 0.1637, 0.0129], ["N", 0.3296, 0.4984, 0.015], ["N", 0.4972, 0.8322, 0.0149], ["N", 0.4995, 0.3359, 0.0133], ["N", 0.6695, 0.6677, 0.0126], ["N", 0.8309, 0.9994, 0.0133], ["N", 0.6636, 0.1636, 0.0145], ["N", 0.8298, 0.4989, 0.0136], ["N", 0.9995, 0.8342, 0.0131], ["N", 0.9952, 0.3311, 0.0131], ["Ga", 0.1656, 0.6671, 0.054], ["Ga", 0.333, 0.0011, 0.0543], ["Ga", 0.1667, 0.1659, 0.0541], ["Ga", 0.3326, 0.4998, 0.0553], ["Ga", 0.4994, 0.8337, 0.0554], ["Ga", 0.4997, 0.3329, 0.0544], ["Ga", 0.668, 0.6664, 0.0545], ["Ga", 0.8338, 0.0005, 0.0548], ["Ga", 0.6662, 0.1662, 0.055], ["Ga", 0.8329, 0.5, 0.0544], ["Ga", 0.0003, 0.8334, 0.0541], ["Ga", 0.9995, 0.3334, 0.0545], ["N", 0.0, 0.5, 0.0681], ["N", 0.1667, 0.8333, 0.0681], ["N", 0.0, 0.0, 0.0681], ["N", 0.1667, 0.3333, 0.0681], ["N", 0.3333, 0.6667, 0.0681], ["N", 0.3333, 0.1667, 0.0681], ["N", 0.5, 0.5, 0.0681], ["N", 0.6667, 0.8333, 0.0681], ["N", 0.5, 0.0, 0.0681], ["N", 0.6667, 0.3333, 0.0681], ["N", 0.8333, 0.6667, 0.0681], ["N", 0.8333, 0.1667, 0.0681], ["Ga", 0.0, 0.5, 0.1093], ["Ga", 0.1667, 0.8333, 0.1093], ["Ga", 0.0, 0.0, 0.1093], ["Ga", 0.1667, 0.3333, 0.1093], ["Ga", 0.3333, 0.6667, 0.1093], ["Ga", 0.3333, 0.1667, 0.1093], ["Ga", 0.5, 0.5, 0.1093], ["Ga", 0.6667, 0.8333, 0.1093], ["Ga", 0.5, 0.0, 0.1093], ["Ga", 0.6667, 0.3333, 0.1093], ["Ga", 0.8333, 0.6667, 0.1093], ["Ga", 0.8333, 0.1667, 0.1093], ["N", 0.1667, 0.6667, 0.1228], ["N", 0.3333, 1.0, 0.1228], ["N", 0.1667, 0.1667, 0.1228], ["N", 0.3333, 0.5, 0.1228], ["N", 0.5, 0.8333, 0.1228], ["N", 0.5, 0.3333, 0.1228], ["N", 0.6667, 0.6667, 0.1228], ["N", 0.8333, 1.0, 0.1228], ["N", 0.6667, 0.1667, 0.1228], ["N", 0.8333, 0.5, 0.1228], ["N", 0.0, 0.8333, 0.1228], ["N", 1.0, 0.3333, 0.1228], ["Ga", 0.1667, 0.6667, 0.1639], ["Ga", 0.3333, 1.0, 0.1639], ["Ga", 0.1667, 0.1667, 0.1639], ["Ga", 0.3333, 0.5, 0.1639], ["Ga", 0.5, 0.8333, 0.1639], ["Ga", 0.5, 0.3333, 0.1639], ["Ga", 0.6667, 0.6667, 0.1639], ["Ga", 0.8333, 1.0, 0.1639], ["Ga", 0.6667, 0.1667, 0.1639], ["Ga", 0.8333, 0.5, 0.1639], ["Ga", 0.0, 0.8333, 0.1639], ["Ga", 1.0, 0.3333, 0.1639], ["N", 0.0, 0.5, 0.1774], ["N", 0.1667, 0.8333, 0.1774], ["N", 0.0, 0.0, 0.1774], ["N", 0.1667, 0.3333, 0.1774], ["N", 0.3333, 0.6667, 0.1774], ["N", 0.3333, 0.1667, 0.1774], ["N", 0.5, 0.5, 0.1774], ["N", 0.6667, 0.8333, 0.1774], ["N", 0.5, 0.0, 0.1774], ["N", 0.6667, 0.3333, 0.1774], ["N", 0.8333, 0.6667, 0.1774], ["N", 0.8333, 0.1667, 0.1774], ["Ga", 0.0, 0.5, 0.2186], ["Ga", 0.1667, 0.8333, 0.2186], ["Ga", 0.0, 0.0, 0.2186], ["Ga", 0.1667, 0.3333, 0.2186], ["Ga", 0.3333, 0.6667, 0.2186], ["Ga", 0.3333, 0.1667, 0.2186], ["Ga", 0.5, 0.5, 0.2186], ["Ga", 0.6667, 0.8333, 0.2186], ["Ga", 0.5, 0.0, 0.2186], ["Ga", 0.6667, 0.3333, 0.2186], ["Ga", 0.8333, 0.6667, 0.2186], ["Ga", 0.8333, 0.1667, 0.2186], ["N", 0.1667, 0.6667, 0.232], ["N", 0.3333, 1.0, 0.232], ["N", 0.1667, 0.1667, 0.232], ["N", 0.3333, 0.5, 0.232], ["N", 0.5, 0.8333, 0.232], ["N", 0.5, 0.3333, 0.232], ["N", 0.6667, 0.6667, 0.232], ["N", 0.8333, 1.0, 0.232], ["N", 0.6667, 0.1667, 0.232], ["N", 0.8333, 0.5, 0.232], ["N", 0.0, 0.8333, 0.232], ["N", 1.0, 0.3333, 0.232], ["H", 0.3333, 1.0, 0.2535], ["H", 0.1667, 0.1667, 0.2535], ["H", 0.3333, 0.5, 0.2535], ["H", 0.5, 0.8333, 0.2535], ["H", 0.6667, 0.6667, 0.2535], ["H", 0.6667, 0.1667, 0.2535], ["H", 0.8333, 0.5, 0.2535], ["H", 0.0, 0.8333, 0.2535], ["H", 1.0, 0.3333, 0.2535], ["O", 0.7173, 0.4832, 0.7636], ["O", 0.47, 0.5197, 0.9627], ["O", 0.096, 0.5448, 0.8078], ["O", 0.6645, 0.931, 0.8111], ["O", 0.0235, 0.0457, 0.7783], ["O", 0.1952, 0.1873, 0.6782], ["O", 0.2761, 0.2176, 0.7794], ["Ge", 0.8341, 0.0157, 0.6505], ["Ge", 0.6264, 0.145, 0.9466], ["O", 0.3822, 0.8889, 0.7768], ["Ge", 0.4199, 0.7512, 0.8783], ["O", 0.8094, 0.1474, 0.852], ["Ge", 0.9265, 0.5679, 0.9395], ["O", 0.4612, 0.5124, 0.7521], ["O", 0.4795, 0.974, 0.724], ["O", 0.4097, 0.462, 0.6899], ["Ge", 0.408, 0.0196, 0.7527], ["O", 0.0164, 0.0426, 0.7235], ["O", 0.3735, 0.574, 0.8676], ["Mg", 0.4859, 0.1928, 0.8383], ["Ge", 0.7283, 0.4165, 0.8261], ["Ge", 0.8416, 0.6649, 0.7654], ["Ge", 0.2993, 0.7333, 0.7014], ["Ge", 0.4959, 0.6929, 0.7515], ["O", 0.668, 0.8571, 0.6285], ["O", 0.962, 0.5307, 0.7251], ["O", 0.8985, 0.7433, 0.7312], ["Mg", 0.9871, 0.3259, 0.6469], ["O", 0.4955, 0.9935, 0.9623], ["O", 0.9555, 0.1659, 0.6723], ["O", 0.1516, 0.3134, 0.6289], ["O", 0.5025, 0.3123, 0.725], ["O", 0.1906, 0.79, 0.7162], ["O", 0.6685, 0.8171, 0.7452], ["Ge", 0.6331, 0.0537, 0.7023], ["Mg", 0.7345, 0.321, 0.8936], ["Ge", 0.3226, 0.3539, 0.949], ["Mg", 0.4352, 0.4092, 0.791], ["Ge", 0.9089, 0.3665, 0.7111], ["O", 0.0533, 0.3841, 0.8478], ["O", 0.8651, 0.3617, 0.6748], ["O", 0.8165, 0.993, 0.9113], ["O", 0.0459, 0.3336, 0.7151], ["Ge", 0.5427, 0.4999, 0.6648], ["O", 0.7762, 0.7351, 0.788], ["Ge", 0.4028, 0.393, 0.7229], ["Ge", 0.4714, 0.8598, 0.8047], ["O", 0.8372, 0.906, 0.8553], ["Ge", 0.9713, 0.3619, 0.814], ["O", 0.9668, 0.4685, 0.9614], ["O", 0.6038, 0.5188, 0.8769], ["O", 0.2738, 0.3917, 0.8124], ["O", 0.0703, 0.6908, 0.9213], ["Ge", 0.9244, 0.9588, 0.8879], ["Mg", 0.8096, 0.9062, 0.7145], ["Ge", 0.6899, 0.304, 0.6617], ["O", 0.8362, 0.15, 0.6279], ["O", 0.1768, 0.6034, 0.6772], ["O", 0.8716, 0.5852, 0.8317], ["O", 0.8713, 0.7835, 0.9043], ["Mg", 0.0369, 0.8496, 0.9356], ["O", 0.2502, 0.0129, 0.7444], ["O", 0.3476, 0.2946, 0.8647], ["O", 0.4827, 0.4877, 0.6312], ["Ge", 0.3034, 0.8942, 0.8466], ["O", 0.0992, 0.9877, 0.891], ["Ge", 0.0714, 0.1937, 0.7018], ["O", 0.6663, 0.9656, 0.6711], ["O", 0.59, 0.6535, 0.9178], ["O", 0.1643, 0.7984, 0.63], ["Ge", 0.165, 0.1699, 0.6423], ["O", 0.6699, 0.3129, 0.8561], ["Ge", 0.0084, 0.6959, 0.7122], ["O", 0.9973, 0.2428, 0.7956], ["O", 0.8747, 0.6737, 0.9601], ["Ge", 0.1947, 0.124, 0.8647], ["Ge", 0.521, 0.8735, 0.6455], ["Ge", 0.9555, 0.2583, 0.8744], ["O", 0.189, 0.8731, 0.9611], ["O", 0.17, 0.3376, 0.9624], ["O", 0.1416, 0.8141, 0.8293], ["O", 0.4121, 0.8434, 0.6757], ["O", 0.3702, 0.6672, 0.7255], ["O", 0.9141, 0.3372, 0.8998], ["Ge", 0.8116, 0.9837, 0.9472], ["Ge", 0.1884, 0.6651, 0.6425], ["O", 0.3056, 0.8199, 0.8797], ["Mg", 0.2695, 0.7797, 0.9369], ["O", 0.654, 0.8303, 0.9614], ["O", 0.0026, 0.6878, 0.7772], ["O", 0.539, 0.1775, 0.7681], ["O", 0.5617, 0.3693, 0.8134], ["Ge", 0.7183, 0.6203, 0.9046], ["O", 0.9981, 0.0255, 0.6287], ["O", 0.3309, 0.4003, 0.914], ["O", 0.7755, 0.5011, 0.9155], ["O", 0.3475, 0.2185, 0.9601], ["O", 0.3532, 0.684, 0.9636], ["O", 0.6654, 0.3013, 0.9628], ["O", 0.7207, 0.3289, 0.6265], ["O", 0.2983, 0.1523, 0.6279], ["O", 0.1133, 0.1043, 0.8322], ["Ge", 0.6369, 0.3238, 0.7465], ["O", 0.8089, 0.3398, 0.8054], ["O", 0.454, 0.7026, 0.7867], ["O", 0.7427, 0.2756, 0.7278], ["O", 0.5865, 0.1509, 0.68], ["O", 0.4643, 0.0009, 0.8274], ["O", 0.612, 0.1472, 0.9116], ["O", 0.4161, 0.7415, 0.916], ["O", 0.7873, 0.1209, 0.9609], ["Ge", 0.4226, 0.4547, 0.8823], ["O", 0.8208, 0.6828, 0.6286], ["Ge", 0.1426, 0.2129, 0.8029], ["Ge", 0.7224, 0.9679, 0.8468], ["Ge", 0.4927, 0.6864, 0.9434], ["Mg", 0.8043, 0.9173, 0.781], ["O", 0.8738, 0.9045, 0.6736], ["O", 0.5891, 0.8769, 0.8707], ["Ge", 0.0288, 0.6616, 0.812], ["Mg", 0.2603, 0.5413, 0.8292], ["O", 0.0586, 0.5072, 0.6268], ["O", 0.3589, 0.749, 0.8329], ["O", 0.6354, 0.4162, 0.6739], ["O", 0.3115, 0.0562, 0.8569], ["O", 0.04, 0.1621, 0.8818], ["O", 0.9583, 0.6979, 0.6776], ["O", 0.5075, 0.9992, 0.6268], ["O", 0.2267, 0.2663, 0.7293], ["Ge", 0.8363, 0.7362, 0.6625], ["O", 0.7771, 0.0675, 0.7186], ["Ge", 0.1563, 0.0996, 0.7517], ["O", 0.6678, 0.6651, 0.6776], ["O", 0.9562, 0.9748, 0.9601], ["O", 0.3601, 0.7022, 0.6286]]}, "definitions": "The barrier for holes is the channel's valence edge less the insulator's, and that for electrons is the insulator's conduction edge less the channel's. By our own rule, the glass's valence edge passes over one filled level for every 20 anions, which in oxides usually puts it 0.2 to 0.7 eV under the highest, and with nitrogen can put it further. Its conduction edge passes over up to as many empty levels that are spread over fewer than ten atoms.", "run_times": ["r²SCAN and HSE06 on the channel's crystal (4 atoms): 11 s on 16 vCPUs (Intel Xeon).", "melt, quench and vibrations of the glass with PET-MAD, 6 runs (112 atoms): 919 to 2,977 s each on 4 vCPUs (AMD EPYC, Intel Xeon).", "r²SCAN relaxation of the glass in the DFT code, 6 runs (112 atoms): 230 to 579 s each on 16 vCPUs (AMD EPYC, Intel Xeon).", "levels of the glass in the DFT code, once with HSE06 and twice with dielectric-dependent PBE0, 6 runs (112 atoms): 541 to 1,096 s each on 16 vCPUs (Intel Xeon).", "melt and quench of the insulator on the channel with PET-MAD, 10 runs (303 atoms): 1,066 to 5,552 s each on 16 vCPUs (AMD EPYC, Intel Xeon).", "r²SCAN relaxation of the stack in the DFT code, 10 runs (393 atoms): 546 to 1,120 s each on 16 vCPUs (Intel Xeon)."]}